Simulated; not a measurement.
{"formula": "Nb2Ni3Pt4", "space_group": "C2/m", "property": "optical response and colour of a metal", "method": {"name": "r²SCAN", "program": "dft", "known_error": "In our tests on 21 metals, its reflectance near 633 nm missed the measured one by 4 percentage points in the median, but by 19 to 28 in copper, TiN and AuAl₂, and in an earlier test by 38 in VN."}, "notes": ["The spectrum is that of independent particles, without local fields or spin–orbit coupling. The free electrons' damping isn't calculated, but taken as 0.1 eV. The transitions between bands are smeared by 0.1 eV, and their lifetimes, which would smooth peaks and dips, are left out.", "A reflectance is a flat surface's at normal incidence, and the colour is that of its mirror reflection in daylight. They and ε are means over polarisations. The film is free-standing and has that mean ε, and the sunlight is AM1.5G. The sphere is far smaller than the wavelength, and a value for a range is a mean over photon energy. The dip is the lowest clear local minimum from 390 to 750 nm, and its place is only rough.", "The lowest plasmon is taken as the first energy at which ε₁ rises through zero with an ε₂ under 2, or under 5 if that zero is sharp. The strongest peak of energy loss can lie far higher. Over 8 eV ε₁ often grazes zero, so the plasmon can be many eV wide, and another zero could have counted. Its energy hasn't been tested against measurement."], "values": {"unscreened_plasma_energy_of_free_electrons_eV": 3.36, "least_unscreened_plasma_energy_over_polarisations_eV": 2.66, "polarisation_of_plasmon_and_onset": "in the direction in which the crystal conducts best", "lowest_plasmon_eV": 23.86, "interband_onset_eV": null, "reflectance_percent": {"450 nm": 60, "550 nm": 59, "633 nm": 58, "650 nm": 58}, "permittivity_at_633_nm": {"ε1": 8.6, "ε2": 32}, "dip_in_reflectance": {"wavelength_nm": 700, "reflectance_percent": 57}, "interband_ε2": {"0.5 eV": 76, "0.75 eV": 45, "1 eV": 37, "1.25 eV": 41, "1.5 eV": 34, "2 eV": 32, "3 eV": 29, "5 eV": 8.3}, "colour_CIELAB": {"L*": 81, "a*": 0, "b*": -1, "C*": 1}, "sunlight_absorbed_by_an_opaque_piece_percent": 39, "daylight_through_a_10_nm_film_percent": 13, "width_of_hyperbolic_range_eV": 0.0, "absorption_of_a_small_sphere_in_water_um2_per_um3": {"400 to 700 nm": 7.8, "700 to 1350 nm": 3.5}, "mean_interband_ε2_from_800_to_2500_nm": 43}, "structure": {"cell": {"a": 8.725, "b": 3.846, "c": 8.052, "beta": 110.05}, "sites": [["Nb", "4i", 0.3249, 0, 0.7659], ["Ni", "2a", 0, 0, 0], ["Ni", "4i", 0.3355, 0, 0.4483], ["Pt", "4i", 0.0131, 0, 0.3378], ["Pt", "4i", 0.3373, 0, 0.1113]], "relaxed_in": "r²SCAN", "starting_structure": "a calculated one from the Alexandria database"}, "ground_state": {"method": "r²SCAN", "program": "dft", "energy_above_hull_meV_per_atom": 53, "magnetic_order": "none"}, "notes_on_the_results": {"notes": ["The free electrons' plasma energy is 3.36 eV (3.7 along b, 3.6 at 9° from c and 2.7 nearly perpendicular to the bc plane). The plasmon is given for light polarised in the direction in which the crystal conducts best. That polarisation's ε₁ first rises through zero at 0.85 eV, but with an ε₂ of 39 that is too damped to count as a plasmon. The lowest zero that is sharp, or has little loss, is the plasmon at 23.86 eV.", "For light polarised in the direction in which the crystal conducts best, the ε₂ of the transitions between bands is already over 1 at 0.3 eV, the lowest energy that is looked at, so no onset is given. A clear window, in which it stays under 1 just above the plasmon, is looked for only where the plasmon lies under 5 eV.", "At 633 nm, depending on the polarisation, the reflectance runs from 53 to 62%, a contrast of 9 points.", "The absorption of a small sphere of it in water has no strong, clear peak between 0.5 and 5 eV, but rises to 65 μm² per μm³ by 5 eV. The sphere's plasmon needs ε₁ near −3.5 and a small ε₂.", "From 2.26 eV to 3.15 eV, ε₁ is negative for one polarisation and positive for another, and that is the widest of several such stretches. But to count as hyperbolic it has to be larger in size than ε₂ in both, and no such range is 0.05 eV wide. Within that stretch it comes nearest at 2.86 eV, where ε is −5.4 + 32i perpendicular to the ab plane and 5.7 + 33i along a."]}, "run_times": {"this_property": ["r²SCAN single point with independent-particle optics (9 atoms, 540 k-points, 163 bands, k·p interpolation between the k-points): 78 s on 16 vCPUs (AMD EPYC)."]}}